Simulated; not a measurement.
{"formula": "CuScSnSe3", "space_group": "C2/m", "property": "electric field gradients and quadrupole couplings", "method": {"name": "r²SCAN", "program": "dft", "known_error": "In our tests on 74 crystals, 83 quadrupole couplings of various elements lay typically 10% from the measured ones, and within 25% four times in five, though small ones can be far off."}, "notes": ["The gradients are for atoms at rest. Vzz is the tensor's principal value of largest size. A coupling is the size of eQVzz/h, for the isotope's tabulated quadrupole moment Q (Stone, IAEA, INDC(NDS)-0833, 2021). A site's number counts its element's sites in the structure's order.", "Spin–orbit coupling is left out, which can move the gradients at and beside Sn. In our tests it moved some heavy elements' by next to nothing, and Bi's in Bi₂Se₃ by over half.", "The remaining notes are on the crystal's structure and ground state.", "r²SCAN puts Cu's and Ag's filled d levels too high, so such a compound's gap is typically 0.6 to 1.1 eV too narrow, and can close."], "caution": "Some of these results are doubtful; see the notes after them.", "values": {"sites": {"Cu": {"Vzz_1e21_V_per_m2": -1.3, "asymmetry": 0.99, "isotope": "63Cu", "quadrupole_coupling_size_MHz": 6.89, "highest_NQR_line_MHz": 3.97}, "Sc": {"Vzz_1e21_V_per_m2": 1.03, "asymmetry": 0.47, "isotope": "45Sc", "quadrupole_coupling_size_MHz": 5.5, "highest_NQR_line_MHz": 1.15}, "Sn": {"Vzz_1e21_V_per_m2": 6.5, "asymmetry": 0.38}, "Se1": {"Vzz_1e21_V_per_m2": -3.85, "asymmetry": 0.34}, "Se2": {"Vzz_1e21_V_per_m2": -10.3, "asymmetry": 0.03}, "Se3": {"Vzz_1e21_V_per_m2": -6.34, "asymmetry": 0.15}, "Se4": {"Vzz_1e21_V_per_m2": 5.92, "asymmetry": 0.12}}}, "structure": {"cell": {"a": 17.602, "b": 3.902, "c": 8.047, "beta": 102.5}, "sites": [["Cu", "4i", 0.0387, 0, 0.7034], ["Sc", "4i", 0.3375, 0, 0.4172], ["Sn", "4i", 0.3722, 0, 0.9288], ["Se", "2a", 0, 0, 0], ["Se", "2d", 0, 0.5, 0.5], ["Se", "4i", 0.1772, 0, 0.3571], ["Se", "4i", 0.1767, 0, 0.8172]], "relaxed_in": "r²SCAN", "starting_structure": "a calculated one from the Open Quantum Materials Database"}, "ground_state": {"method": "r²SCAN", "program": "dft", "energy_above_hull_meV_per_atom": 99, "magnetic_order": "none"}, "notes_on_the_results": {"notes": ["By Löwdin's projections, Cu's d orbitals hold 9.83 electrons, and dxy + dx²−y² − (dxz + dyz)/2 − dz² is +0.02, with z along the axis of Vzz. These counts move charge from anions to cations, so they compare only between sites with like neighbours, and to about 0.03 electron. A positive imbalance makes Vzz more positive, but uneven p orbitals, which aren't counted, often outweigh it.", "Where the asymmetry is near 1, Vzz's sign and axis say little."]}, "run_times": {"this_property": ["r²SCAN single point with electric field gradients (12 atoms, 160 k-points): 48 s on 4 vCPUs (Intel Xeon).", "r²SCAN single point (12 atoms, 160 k-points): 69 s on 4 vCPUs (Intel Xeon).", "Together these used 7.8 vCPU-minutes."]}}